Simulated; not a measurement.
{"formula": "Zn2GaSbO6", "space_group": "R3", "property": "relaxed structure and formation energy", "method": {"name": "r²SCAN", "program": "dft", "known_error": "On oxides and halides in our tests, it missed measured formation enthalpies by 0.07 eV per atom and volumes by 1% on average. Its competing phases and elements may have used any of our builds. Put on one zero, their energies agreed within 0.13 meV per atom in nine of ten, but about one magnetic run in fifty ended in another state."}, "notes": ["A learned potential took the relaxation's first steps, and DFT finished it. No distortion of lower symmetry was looked for, except any that an order of spins or orbitals brings, so the crystal may be unstable against one.", "The values with spin–orbit coupling rest on a further run, with no atom moved. All the others leave it out.", "The hull is built from a list of measured and predicted phases of these elements, in the same method. Most of those were relaxed by a learned potential and then loosely by DFT, which in a few left the potential's cell as it was.", "A label such as Zn1 counts that element's sites, in the structure's order.", "Our list of phases has no other structure of this formula, so none was compared.", "The gap of an oxide of Zn, Cd, In or tetravalent Sn in r²SCAN is often half the real one."], "structure": {"cell": {"a": 5.153, "c": 13.606}, "sites": [["Zn", "3a", 0, 0, 0], ["Zn", "3a", 0, 0, 0.4988], ["Ga", "3a", 0, 0, 0.2207], ["Sb", "3a", 0, 0, 0.7173], ["O", "9b", 0.0441, 0.3502, 0.7903], ["O", "9b", 0.0438, 0.6926, 0.2902]], "relaxed_in": "r²SCAN", "before_relaxation": {"source": "a calculated one from the Alexandria database", "space_group": "R3", "cell": {"a": 5.23, "c": 13.807}, "sites": [["Zn", "3a", 0, 0, 0], ["Zn", "3a", 0, 0, 0.4979], ["Ga", "3a", 0, 0, 0.2204], ["Sb", "3a", 0, 0, 0.7161], ["O", "9b", 0.0445, 0.3512, 0.7885], ["O", "9b", 0.0441, 0.6915, 0.2885]]}}, "values": {"formation_energy_eV_per_atom": -1.715, "energy_above_hull_meV_per_atom": 42, "cohesive_energy_eV_per_atom": 4.25, "band_gap_eV": 2.25, "gap_is_direct": true, "least_direct_gap_eV": 2.25, "density_g_per_cm3": 6.66, "volume_Å3_per_atom": 10.43, "magnetic_order": "none", "formation_energy_with_spin_orbit_eV_per_atom": -1.71, "band_gap_with_spin_orbit_eV": 2.24, "least_direct_gap_with_spin_orbit_eV": 2.24, "dimensions_of_bonding": 3, "is_polar": true, "nearest_neighbours_Å": {"Ga–O": 1.95, "Sb–O": 1.97, "Zn–O": 1.99}, "neighbours": {"Zn1": "6 O (3 at 1.99 and 3 at 2.30 Å) [ZnO₆ octahedron, uneven bonds, angles 72 to 112°]", "Zn2": "6 O (3 at 1.99 and 3 at 2.31 Å) [ZnO₆ octahedron, uneven bonds, angles 72 to 112°]", "Ga": "6 O (3 at 1.95 and 3 at 2.05 Å) [GaO₆ octahedron, angles 83 to 99°]", "Sb": "6 O (3 at 1.97 and 3 at 2.02 Å) [SbO₆ octahedron, angles 84 to 97°]", "O1": "1 Sb at 1.97 Å, 2 Zn at 1.99 and 2.30 Å and 1 Ga at 2.05 Å", "O2": "1 Ga at 1.95 Å, 2 Zn at 1.99 and 2.31 Å and 1 Sb at 2.02 Å"}, "shortest_distances_of_other_pairs_Å": {"Zn–Sb": 2.97, "Zn–Ga": 3.0, "Ga–Sb": 3.71, "Zn–Zn": 3.73}, "lowest_mixture_of_other_formulas": [{"formula": "ZnGa2O4", "space_group": "Fd-3m", "share_of_atoms": 0.35, "formation_energy_eV_per_atom": -2.012, "structure_is_from": "the Materials Project"}, {"formula": "Zn7Sb2O12", "space_group": "Cmme", "share_of_atoms": 0.35, "formation_energy_eV_per_atom": -1.631}, {"formula": "ZnSb2O6", "space_group": "P4_2/mnm", "share_of_atoms": 0.3, "formation_energy_eV_per_atom": -1.604, "structure_is_from": "the Materials Project"}], "energy_above_that_mixture_meV_per_atom": 42}, "notes_on_the_results": {"notes": ["Through its 6 O, Zn1 shares a face with 1 Ga, edges with 3 Sb, and corners with 6 Zn (Zn–O–Zn 121 to 122°) and 3 Ga. Through its 6 O, Zn2 shares a face with 1 Sb, edges with 3 Ga, and corners with 6 Zn (Zn–O–Zn 121 to 122°) and 3 Sb. Through its 6 O, Ga shares a face with 1 Zn, edges with 3 Zn, and corners with 3 Zn and 6 Sb. Through its 6 O, Sb shares a face with 1 Zn, edges with 3 Zn, and corners with 3 Zn and 6 Ga.", "The formation energy is relative to hcp Zn, α-Ga, rhombohedral Sb and O₂ molecules.", "No moments survive from a start with parallel spins.", "The band gap is direct, at Γ."]}, "run_times": {"relaxation_and_ground_state": ["The learned potential PET-MAD, first guess at the structure, which DFT may not use (10 atoms): 15 s on 4 vCPUs (AMD EPYC).", "r²SCAN single point, 3 runs (10 atoms): from 6 s (4×4×4 k-mesh) to 17 s (7×7×7 k-mesh) on 4 vCPUs (AMD EPYC), summing to 38 s.", "r²SCAN relaxation (10 atoms, 98 k-points, 6 steps): 10 s on 4 vCPUs (AMD EPYC).", "r²SCAN single point with band energies, 2 runs (10 atoms, 98 k-points): 6 s (bands at 3 k-points) and 19 s (bands at 90 k-points) on 4 vCPUs (AMD EPYC).", "r²SCAN+SOC single point with band energies (10 atoms, 4×4×4 k-mesh, bands at 9 k-points): 16 s on 4 vCPUs (AMD EPYC).", "Together these used 6.9 vCPU-minutes."]}}